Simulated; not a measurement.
{"formula": "LiMg2Ga", "space_group": "Fm-3m", "property": "Bader charges", "method": {"name": "r²SCAN, with Bader's analysis of the density", "program": "our DFT code", "known_error": "In our tests on over 100 crystals, our DFT code's and VASP's mean charges of an element differed by 0.01 e in the median, and by about 0.3 e at most, in perchlorates, where our DFT code's match a calculation with all the electrons."}, "notes": ["A Bader charge is not an oxidation state: in a salt it's usually smaller, and in an alloy it also counts how the atoms share the space.", "Our own script averages the atoms' charges, and gives any maximum of the density on a bond between two like atoms of a non-metal or metalloid to those atoms.", "Electrons between the atoms, as in an electride, count as an atom's unless the density has a maximum there."], "values": {"mean_charges_e": {"Li": 0.84, "Mg": 1.41, "Ga": -3.65}, "mean_basin_volumes_Å3": {"Li": 3.9, "Mg": 8.2, "Ga": 52.1}}, "structure": {"cell": {"a": 6.616}, "sites": [["Li", "4a", 0, 0, 0], ["Mg", "8c", 0.25, 0.25, 0.25], ["Ga", "4b", 0.5, 0.5, 0.5]], "relaxed_in": "r²SCAN", "starting_structure": "a measured one from the Crystallography Open Database"}, "ground_state": {"method": "r²SCAN", "program": "our DFT code", "energy_above_hull_meV_per_atom": 3, "magnetic_order": "none"}, "run_times": {"this_property": ["Our DFT code, r²SCAN single point with Bader charges (4 atoms, 14×14×14 k-mesh): 8 s on 4 vCPUs (AMD EPYC)."]}}